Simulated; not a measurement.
{"material": "amorphous SiO₂/largely crystalline HfO₂ with an oxide layer of 50% P and 50% V, at 10.9×10¹⁴ cations/cm²", "family": "thinner and thicker dipole layers between amorphous silica and largely crystalline hafnia", "design": {"dopant": "P", "codopant": "V", "share": 50, "cations": 12}, "added_cations_1e14_per_cm2": {"P": 5.44, "V": 5.44}, "method": "Learned potentials made this structure. NEP89 quenched the two films, and PET-MAD relaxed them, and then, with every mass set to 25 u, melted the middle of the stack at 5000 K, held it at 3200 K for 4.5 ps, cooled it to 1400 K in 9 ps and then to 100 K, and relaxed it. r²SCAN at 500 eV (PAW, Γ point, dipole correction) then relaxed it for up to 12 steps, towards 0.12 eV/Å. Atoms tagged 0 stayed where the potentials put them, and those tagged 2 moved as one body. The undoped stacks' and crystalline oxides' values were calculated beforehand in the DFT code, with the same PAW files. A threshold shift is the vacuum step of a blank, which is the same stack with a layer of HfO₂, less this stack's. In trials with P alone, at eight cations a cell, no chain of bonds joined the silica to the hafnia in 3 of 16 cells. The shift of such a cell is that of two separate faces with the oxide between them, and not of a bonded gate stack. The blank's layer has as many cations as this one. What HSE06 adds to the blank is taken from a blank with eight. No cell was tested for whether bonds still join the silica to the hafnia.", "check_against_measurements": "At this dose the method failed its check. With La, Al and Y, mean shifts from the blank were 0.37 V off, where predicting no shift gives 0.29, though the three came out in the measured order. From the stack with no layer, which wasn't the check's zero, they were 0.20 V off. The measured values were interpolated or scaled from other doses, and the other elements and quantities are unchecked at this one. No measured shift was compared for P. No measured shift was compared for V.", "limits": "There is no silicon channel, gate metal or fixed charge, and the layer was put at the interface by hand. The potentials have no explicit long-range electrostatics. PET-MAD's energies favour large dipoles more than r²SCAN's do, so it probably exaggerates differences between layers. The slab's free faces can set its gap. The melt's height is fixed by an assumed volume for each oxide, which the added thickness mostly repeats.", "note": "This is one small glass. Its step scatters from glass to glass by 0.6 to 1.2 V, depending on the layer, so only the mean of many is a prediction. A state's shares are as the DFT code divides it among the atoms, and another division would give other shares.", "zero_of_the_shifts": "The blank only adds HfO₂ to HfO₂, which should shift nothing, yet its vacuum step lies 0.41 ± 0.05 V from that of the stack with no layer, for an unknown cause. So the zero of these shifts is unsure by about that much, and those from the blank were mostly more negative than the measured ones.", "r2SCAN": {"vacuum_step_hafnia_less_silica_eV": -0.533, "slab_gap_eV": 1.795, "highest_filled_state_shares": {"O": 0.95, "Si": 0.0, "Hf": 0.05, "P": 0.0, "V": 0.0}, "lowest_empty_state_shares": {"O": 0.22, "Si": 0.0, "Hf": 0.03, "P": 0.01, "V": 0.75}, "threshold_shift_V": -0.719, "largest_force_left_eV_per_angstrom": 0.082, "dopants": {"P": {"effective_coordination_number": 3.93, "oxygen_bond_angstrom": 1.534, "share_of_its_oxygens_on_Si": 0.04, "share_of_its_oxygens_on_Hf": 0.48}, "V": {"effective_coordination_number": 3.34, "oxygen_bond_angstrom": 1.696, "share_of_its_oxygens_on_Si": 0.04, "share_of_its_oxygens_on_Hf": 0.22}}, "Si_O_Si_bridges": 47, "oxygens_on_one_Si": 2, "O_O_bonds": 0}, "structure_from_the_learned_potentials": {"cell_angstrom": [10.5, 10.5, 32.0], "elements": "O O O O Si O O Si Si Si O O Si O O O O Si Si O O O O O Si Si O Si O O O O O Si Si Si O Si Si Si Si O O O O O O Si O O O O O O O O O O Si Si Si O O Si O O Si O O O Si O O O Hf O O Hf O O O Hf O O Hf O Hf Hf O O O O Hf Hf Hf O O O Hf Hf O O O O O O O Hf Hf Hf Hf O O Hf Hf O O O O Hf O O Hf Hf O Hf O Hf O O O Hf O O O O O O Hf O O O O O O P O O O O P O V P O O O P V O O O O O V O V O O O O O O O P O O P V O O O O V O O", "tags": "010010111110011101101110100110101000000001110010011010100001000001101110212112121222212221121112211222222211111112221111121121121212121222221211111111111111111111111111111111111111111111", "positions_angstrom": [[6.782, 2.084, 7.461], [9.321, 8.393, 10.827], [2.41, 1.189, 8.258], [6.141, 0.869, 5.221], [1.277, 6.403, 11.938], [6.708, 7.78, 6.489], [5.922, 9.368, 17.071], [10.334, 1.026, 11.404], [10.26, 5.326, 9.728], [5.81, 8.644, 11.247], [2.419, 3.093, 11.728], [4.824, 8.987, 5.342], [7.979, 6.825, 6.907], [3.596, 0.928, 10.511], [4.64, 5.932, 10.09], [0.844, 6.37, 10.372], [10.348, 5.186, 8.143], [2.358, 0.406, 9.654], [8.372, 7.478, 9.851], [9.706, 1.882, 7.863], [1.117, 0.993, 10.458], [0.257, 0.582, 16.654], [8.79, 5.923, 10.179], [5.014, 4.557, 7.658], [6.148, 1.193, 11.445], [10.426, 5.354, 6.527], [1.465, 5.712, 6.075], [0.87, 3.572, 11.797], [2.142, 9.35, 9.296], [2.702, 5.34, 8.353], [0.156, 3.891, 10.358], [10.083, 3.88, 5.971], [7.838, 3.201, 14.641], [9.359, 0.531, 8.698], [7.016, 2.098, 5.848], [4.957, 0.007, 5.949], [5.346, 5.989, 5.399], [6.513, 0.741, 8.318], [1.21, 9.049, 7.981], [5.143, 7.518, 6.009], [9.977, 2.309, 6.317], [6.923, 8.086, 10.209], [10.343, 10.24, 12.358], [0.865, 4.979, 12.612], [9.336, 6.486, 6.032], [7.905, 10.429, 8.336], [5.016, 2.279, 11.916], [2.366, 6.455, 7.226], [0.948, 1.643, 5.982], [6.058, 10.106, 11.867], [6.236, 1.214, 9.837], [7.331, 5.355, 7.097], [0.527, 7.624, 12.679], [8.602, 1.874, 5.508], [3.996, 3.464, 9.722], [1.222, 7.476, 7.771], [6.362, 3.542, 5.448], [3.753, 7.246, 6.872], [2.174, 0.802, 6.662], [4.211, 7.004, 11.231], [5.979, 4.816, 6.378], [10.334, 9.829, 8.256], [5.356, 10.391, 7.547], [4.13, 4.898, 8.974], [1.809, 9.721, 6.634], [2.875, 6.614, 12.008], [3.712, 2.5, 10.978], [3.577, 0.885, 5.841], [9.172, 0.923, 10.275], [5.476, 7.36, 12.254], [9.903, 8.706, 12.304], [8.545, 7.534, 8.227], [7.67, 5.569, 24.952], [9.47, 1.686, 23.098], [2.418, 6.688, 25.249], [2.643, 6.86, 23.112], [0.382, 4.063, 20.608], [9.42, 1.436, 25.25], [7.99, 9.622, 21.548], [7.668, 8.095, 24.76], [8.415, 0.492, 14.56], [4.168, 4.104, 26.349], [4.16, 2.848, 24.766], [5.918, 8.06, 26.712], [2.418, 1.439, 25.25], [9.806, 7.797, 20.436], [5.92, 6.686, 25.244], [4.168, 9.353, 26.347], [2.421, 5.254, 26.779], [6.153, 1.627, 23.113], [0.29, 9.901, 21.826], [0.665, 8.094, 24.763], [7.422, 7.921, 22.588], [2.229, 0.367, 21.602], [6.24, 0.273, 21.711], [5.922, 5.252, 26.773], [0.666, 2.845, 24.768], [4.215, 0.006, 21.731], [5.905, 8.803, 19.092], [5.919, 1.437, 25.249], [9.419, 2.809, 26.721], [2.416, 8.061, 26.718], [5.918, 0.001, 26.776], [2.42, 0.003, 26.777], [4.168, 0.322, 24.957], [7.668, 2.844, 24.765], [5.403, 3.764, 19.88], [9.572, 5.746, 21.144], [7.682, 2.938, 22.699], [0.508, 2.951, 22.622], [4.278, 8.579, 22.697], [1.12, 6.331, 21.459], [5.625, 8.324, 20.997], [0.668, 9.35, 26.348], [7.669, 9.349, 26.346], [9.419, 10.499, 26.777], [2.896, 1.774, 19.939], [2.401, 9.391, 23.13], [5.704, 6.867, 23.056], [9.37, 0.406, 20.761], [9.466, 7.166, 22.977], [7.669, 0.32, 24.959], [4.727, 2.104, 19.182], [5.712, 5.465, 20.987], [9.418, 8.058, 26.715], [0.832, 8.189, 22.585], [2.126, 4.378, 22.696], [7.67, 4.103, 26.346], [6.314, 4.255, 22.327], [9.418, 5.252, 26.775], [1.508, 9.632, 18.882], [0.669, 4.101, 26.352], [0.593, 1.664, 20.906], [5.918, 2.812, 26.717], [7.587, 6.321, 21.271], [0.669, 0.318, 24.958], [0.671, 5.567, 24.959], [2.417, 2.812, 26.722], [9.421, 6.686, 25.246], [4.16, 8.097, 24.763], [6.029, 9.422, 23.232], [4.168, 5.571, 24.958], [2.099, 1.655, 23.048], [2.521, 4.177, 18.876], [9.315, 4.27, 22.562], [8.384, 9.476, 14.799], [10.096, 7.868, 17.898], [5.68, 1.521, 14.951], [9.104, 5.912, 19.137], [4.784, 2.171, 17.229], [2.423, 5.701, 22.065], [9.574, 10.398, 18.854], [2.347, 5.574, 17.835], [5.79, 8.542, 15.821], [3.843, 5.712, 16.91], [3.486, 0.691, 15.826], [0.442, 2.586, 18.335], [2.486, 8.518, 19.27], [7.25, 1.843, 14.157], [2.521, 8.571, 20.83], [2.198, 9.705, 13.897], [3.634, 5.754, 21.164], [6.338, 4.539, 17.154], [3.878, 8.807, 18.72], [2.812, 9.595, 15.343], [8.797, 8.661, 13.539], [1.314, 2.963, 19.57], [5.658, 6.53, 18.92], [1.154, 5.351, 16.857], [10.449, 2.345, 12.344], [7.802, 1.7, 21.034], [6.224, 7.084, 16.068], [6.824, 9.1, 14.773], [1.648, 8.976, 16.39], [4.35, 1.996, 15.737], [7.362, 1.762, 12.383], [2.081, 7.096, 18.83], [9.199, 7.462, 19.028], [5.556, 5.885, 17.296], [4.338, 8.494, 10.521], [3.728, 3.153, 15.109], [5.804, 0.38, 19.592], [7.815, 8.156, 18.921], [0.076, 9.769, 17.5], [4.413, 8.581, 15.186], [9.092, 9.128, 16.048]]}, "structure_after_r2SCAN": {"cell_angstrom": [10.5, 10.5, 32.0], "elements": "O O O O Si O O Si Si Si O O Si O O O O Si Si O O O O O Si Si O Si O O O O O Si Si Si O Si Si Si Si O O O O O O Si O O O O O O O O O O Si Si Si O O Si O O Si O O O Si O O O Hf O O Hf O O O Hf O O Hf O Hf Hf O O O O Hf Hf Hf O O O Hf Hf O O O O O O O Hf Hf Hf Hf O O Hf Hf O O O O Hf O O Hf Hf O Hf O Hf O O O Hf O O O O O O Hf O O O O O O P O O O O P O V P O O O P V O O O O O V O V O O O O O O O P O O P V O O O O V O O", "tags": "010010111110011101101110100110101000000001110010011010100001000001101110212112121222212221121112211222222211111112221111121121121212121222221211111111111111111111111111111111111111111111", "positions_angstrom": [[6.782, 2.084, 7.461], [9.503, 8.376, 10.702], [2.41, 1.189, 8.258], [6.141, 0.869, 5.221], [1.36, 6.316, 11.922], [6.708, 7.78, 6.489], [6.136, 8.826, 16.97], [10.367, 0.965, 11.418], [10.291, 5.28, 9.734], [5.861, 8.616, 11.273], [2.434, 3.031, 11.737], [4.824, 8.987, 5.342], [7.979, 6.825, 6.907], [3.635, 0.916, 10.486], [4.715, 5.931, 10.045], [0.92, 6.279, 10.36], [10.348, 5.186, 8.143], [2.386, 0.39, 9.648], [8.448, 7.47, 9.846], [9.706, 1.882, 7.863], [1.151, 0.94, 10.478], [0.428, 0.005, 16.506], [8.838, 5.913, 10.191], [5.014, 4.557, 7.658], [6.174, 1.164, 11.457], [10.426, 5.354, 6.527], [1.465, 5.712, 6.075], [0.886, 3.509, 11.802], [2.171, 9.336, 9.277], [2.702, 5.34, 8.353], [0.16, 3.837, 10.365], [10.083, 3.88, 5.971], [8.008, 2.815, 14.778], [9.359, 0.531, 8.698], [7.016, 2.098, 5.848], [4.957, 0.007, 5.949], [5.346, 5.989, 5.399], [6.513, 0.741, 8.318], [1.21, 9.049, 7.981], [5.143, 7.518, 6.009], [9.977, 2.309, 6.317], [7.039, 8.109, 10.29], [10.393, 10.173, 12.374], [0.902, 4.918, 12.616], [9.336, 6.486, 6.032], [7.905, 10.429, 8.336], [5.055, 2.265, 11.91], [2.366, 6.455, 7.226], [0.948, 1.643, 5.982], [6.057, 10.084, 11.895], [6.254, 1.191, 9.846], [7.331, 5.355, 7.097], [0.645, 7.573, 12.62], [8.602, 1.874, 5.508], [3.99, 3.478, 9.743], [1.222, 7.476, 7.771], [6.362, 3.542, 5.448], [3.753, 7.246, 6.872], [2.174, 0.802, 6.662], [4.28, 6.962, 11.22], [5.979, 4.816, 6.378], [10.334, 9.829, 8.256], [5.356, 10.391, 7.547], [4.13, 4.898, 8.974], [1.809, 9.721, 6.634], [2.961, 6.492, 11.978], [3.742, 2.479, 10.981], [3.577, 0.885, 5.841], [9.204, 0.884, 10.287], [5.533, 7.311, 12.246], [10.016, 8.627, 12.213], [8.545, 7.534, 8.227], [7.906, 4.921, 24.804], [9.709, 1.035, 22.922], [2.654, 6.04, 25.101], [2.873, 6.223, 22.958], [0.617, 3.474, 20.388], [9.656, 0.788, 25.102], [8.225, 9.009, 21.421], [7.904, 7.447, 24.612], [8.401, 0.107, 14.529], [4.404, 3.456, 26.201], [4.396, 2.199, 24.618], [6.155, 7.412, 26.564], [2.654, 0.791, 25.102], [10.052, 7.172, 20.247], [6.157, 6.038, 25.096], [4.404, 8.705, 26.199], [2.657, 4.606, 26.631], [6.384, 1.009, 22.974], [0.525, 9.28, 21.674], [0.902, 7.446, 24.615], [7.664, 7.302, 22.449], [2.465, -0.259, 21.456], [6.463, -0.347, 21.59], [6.158, 4.604, 26.624], [0.903, 2.197, 24.62], [4.441, -0.637, 21.6], [6.12, 8.207, 18.978], [6.156, 0.789, 25.101], [9.656, 2.161, 26.572], [2.652, 7.413, 26.57], [6.155, -0.647, 26.627], [2.656, -0.645, 26.628], [4.404, -0.326, 24.808], [7.904, 2.196, 24.616], [5.623, 3.157, 19.8], [9.794, 5.124, 20.956], [7.915, 2.323, 22.562], [0.755, 2.32, 22.493], [4.516, 7.956, 22.579], [1.336, 5.705, 21.312], [5.858, 7.71, 20.87], [0.905, 8.702, 26.199], [7.906, 8.701, 26.197], [9.656, 9.851, 26.629], [3.118, 1.158, 19.816], [2.627, 8.75, 22.97], [5.933, 6.229, 22.887], [9.594, -0.172, 20.677], [9.694, 6.547, 22.81], [7.906, -0.328, 24.81], [4.945, 1.516, 19.087], [5.944, 4.87, 20.903], [9.654, 7.41, 26.567], [1.057, 7.565, 22.428], [2.352, 3.753, 22.524], [7.907, 3.455, 26.197], [6.569, 3.656, 22.224], [9.654, 4.604, 26.626], [1.76, 8.993, 18.623], [0.906, 3.453, 26.204], [0.827, 1.069, 20.76], [6.154, 2.164, 26.569], [7.825, 5.708, 21.116], [0.906, -0.33, 24.809], [0.907, 4.919, 24.81], [2.654, 2.163, 26.574], [9.657, 6.038, 25.097], [4.396, 7.449, 24.614], [6.267, 8.791, 23.104], [4.404, 4.923, 24.809], [2.331, 1.019, 22.904], [2.779, 3.525, 18.69], [9.562, 3.632, 22.372], [8.429, 9.08, 14.688], [10.264, 7.302, 17.692], [5.762, 1.185, 14.832], [9.318, 5.315, 18.942], [4.932, 1.656, 17.139], [2.644, 5.082, 21.9], [9.824, 9.814, 18.751], [2.605, 4.928, 17.658], [5.968, 7.974, 15.745], [4.112, 5.114, 16.768], [3.701, 0.106, 15.744], [0.667, 1.965, 18.174], [2.696, 7.871, 19.084], [7.356, 1.545, 14.156], [2.696, 7.949, 20.636], [2.616, 9.195, 13.631], [3.85, 5.14, 20.996], [6.587, 3.937, 17.056], [4.105, 8.133, 18.566], [3.033, 9.042, 15.15], [8.837, 8.421, 13.342], [1.541, 2.349, 19.408], [5.902, 5.916, 18.802], [1.423, 4.725, 16.66], [10.468, 2.285, 12.355], [8.009, 1.094, 20.894], [6.474, 6.537, 15.978], [6.902, 8.609, 14.644], [1.769, 8.429, 16.049], [4.425, 1.492, 15.68], [7.421, 1.685, 12.386], [2.281, 6.453, 18.639], [9.411, 6.864, 18.853], [5.816, 5.295, 17.185], [4.402, 8.456, 10.518], [3.666, 2.596, 15.111], [6.003, -0.226, 19.476], [8.028, 7.559, 18.784], [0.257, 9.201, 17.367], [4.567, 7.943, 15.177], [9.168, 8.654, 15.89]]}, "run_times": ["melt and quench of 2 cells with the learned potential PET-MAD, 64 runs (186 atoms): 2,482 to 6,458 s each on 4 vCPUs (AMD EPYC, Intel Xeon).", "r²SCAN relaxation, 127 runs (186 atoms): 178 to 1,046 s each on 16 vCPUs (AMD EPYC, Intel Xeon).", "HSE06 single point, 4 runs (186 atoms): 775 to 1,343 s each on 16 vCPUs (AMD EPYC, Intel Xeon)."]}